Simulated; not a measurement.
{"formula": "BaTm2ZnO5", "space_group": "Pnma", "property": "refractive index and optical absorption", "method": {"name": "r²SCAN by independent particles, moved to HSE06's gap, without excitons, local fields, phonons or spin–orbit coupling", "program": "our DFT code"}, "notes": ["The 4f electrons of Tm are held in the core, so every transition from or to them is missing, and the real crystal can absorb light below these onsets.", "The remaining notes are on the crystal's structure and ground state.", "Tm is calculated as trivalent, with its 4f electrons held in the core, so their moment and levels are left out. Its PAW file is pslibrary's, regenerated with an added f projector that was set by agreement with VASP.", "Tm's empty 4f level may really lie below the conduction band, and narrow the gap.", "The gap in r²SCAN is usually too narrow, unless a real 4f level lies inside it."], "structure": {"cell": {"a": 12.168, "b": 5.64, "c": 6.968}, "sites": [["Ba", "4c", 0.1008, 0.25, 0.0781], ["Tm", "4c", 0.2079, 0.25, 0.6213], ["Tm", "4c", 0.4256, 0.25, 0.9012], ["Zn", "4c", 0.349, 0.25, 0.3092], ["O", "4c", 0.3979, 0.25, 0.5787], ["O", "8d", 0.0659, 0.5006, 0.6639], ["O", "8d", 0.2246, 0.5004, 0.3617]], "relaxed_in": "r²SCAN", "starting_structure": "a measured one from the Crystallography Open Database"}, "values": {"refractive_index_at_long_wavelengths": 1.98, "electronic_permittivity": 3.9, "refractive_index_at_589_nm": 2.01, "refractive_index_at_589_nm_by_polarisation": {"along a": 2.02, "along b": 2.0, "along c": 2.0}, "birefringence_at_long_wavelengths": 0.014, "birefringence_at_589_nm": 0.015, "abbe_number": 45, "onset_of_direct_absorption_at_1_per_μm_eV": 5.42, "onset_above_band_gap_eV": 0.69, "onset_of_direct_absorption_at_10_per_μm_eV": 6.09, "direct_absorption_at_589_nm_per_μm": 0, "efficiency_of_an_ideal_solar_cell_0.5_μm_thick_by_direct_absorption_percent": 0.0}, "ground_state": {"method": "r²SCAN", "program": "our DFT code", "energy_above_hull_meV_per_atom": 3, "magnetic_order_without_4f_moments": "none"}, "notes_on_the_results": {"notes": ["Every transition is moved up by 1.04 eV, which makes the least direct gap 4.73 eV, as in HSE06. That is also its band gap.", "The transition across r²SCAN's least direct gap, at Γ, is forbidden or nearly so: its Kane energy 2|p|²/m is under 0.01 eV. The first transition at that point whose mean Kane energy is 1 eV or more lies 0.72 eV higher.", "Direct absorption that is under 1 per μm, but can still matter in a thick piece, begins at the least direct gap of 4.73 eV.", "Some polarisation reaches 1 per μm at 5.17 eV, and at 5.67 eV all of them do, a spread of 0.50 eV. By axis, it is first reached at 5.44 eV along a, 5.17 eV along b and 5.67 eV along c.", "Up to 12 eV, the mean ε₂, smoothed by 0.1 eV, has peaks of 5.2 at 9.1 eV and 5.1 at 11.5 eV.", "The onsets share the error of HSE06's gap. In our tests on crystals other than halides to which it gave 4 to 6 eV, HSE06 missed 14 measured band gaps by 0.4 eV on average, nearly always too narrow, and 28 edges of absorption by as much, either way."], "on_the_method": {"known_error": "We have no test with 4f electrons held in the core, and in our tests on 54 other crystals with direct gaps over 1.2 eV, it missed the refractive index measured below the gap by 3% on average."}}, "run_times": {"this_property": ["Our DFT code, HSE06 single point with band energies (36 atoms, 18 k-points, bands at 5 k-points): 8.6 min on 16 vCPUs (AMD EPYC).", "Our DFT code, r²SCAN single point with independent-particle optics, 2 runs (36 atoms, 40 k-points): 72 s (1 k-point for the optics, 121 empty bands) and 18 min (164 empty bands, k·p interpolation between the k-points) on 4 vCPUs (AMD EPYC).", "Together these used 3.6 vCPU-hours."]}}